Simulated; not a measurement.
{"formula": "BaSrAl4O8", "space_group": "P-31m", "property": "effective masses", "method": {"name": "r²SCAN without spin–orbit coupling or phonons, as the bare bands' conductivity masses, averaged over each edge's carriers at 300 K", "program": "The DFT code and BoltzTraP2 26.3.1", "known_error": "We have no test on bands as narrow as its holes', whose masses depend strongly on the functional, and whose real carriers often hop as small polarons, while in our tests the electrons' masses of 12 semiconductors were 8% off HSE06's."}, "notes": ["A carrier's mass is the harmonic mean over directions.", "The distance to the next band is the least at one k-point, among the states within 0.1 eV of the edge.", "The remaining notes are on the crystal's structure and ground state.", "The gap in r²SCAN is typically 20 to 30% too narrow, by our tests."], "structure": {"cell": {"a": 5.27, "c": 7.903}, "sites": [["Ba", "1a", 0, 0, 0], ["Sr", "1b", 0, 0, 0.5], ["Al", "4h", "1/3", "2/3", 0.2212], ["O", "2c", "1/3", "2/3", 0], ["O", "6k", 0.3629, 0, 0.2871]], "relaxed_in": "r²SCAN", "starting_structure": "a calculated one from the Open Quantum Materials Database"}, "values": {"electron_mass_mₑ": 0.42, "electron_masses_by_direction_mₑ": {"in the ab plane": 0.43, "along c": 0.42}, "electron_density_of_states_mass_mₑ": 0.42, "effective_density_of_conduction_states_at_300_K_per_cm3": 6.7e+18, "conduction_bottom_at": "Γ", "distance_to_the_next_conduction_band_eV": 1.88, "hole_mass_mₑ": 5.1, "hole_masses_by_direction_mₑ": {"in the ab plane": 4.1, "along c": 10}, "hole_density_of_states_mass_mₑ": 8.1, "effective_density_of_valence_states_at_300_K_per_cm3": 5.8e+20, "valence_top_at": "Γ", "distance_to_the_next_valence_band_eV": 0.0}, "ground_state": {"method": "r²SCAN", "program": "dft", "energy_above_hull_meV_per_atom": 10, "magnetic_order": "none"}, "notes_on_the_results": {"notes": ["Two bands meet at the valence top, to within 5 meV.", "The remaining notes are on the crystal's structure and ground state.", "The crystal lies 10 meV per atom above another structure of this formula, one from OQMD in space group Imm2."]}, "run_times": {"this_property": ["r²SCAN single point with band energies, 2 runs (14 atoms, 48 k-points): 7 s (bands at 12 k-points) and 12 s (bands at 40 k-points) on 4 vCPUs (AMD EPYC).", "r²SCAN single point with band energies, 4 runs (14 atoms, 48 k-points): from 8 s (bands at 90 k-points) to 14 s (bands at 320 k-points) on 16 vCPUs (AMD EPYC), summing to 49 s.", "BoltzTraP2, band interpolation and Boltzmann transport (14 atoms, 5 bands, 333 irreducible k-points): 14 s on 4 vCPUs (AMD EPYC).", "Together these used 15 vCPU-minutes."]}}